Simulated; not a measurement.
{"formula": "USn2F8", "space_group": "C2/m", "property": "band gap", "method": {"name": "HSE06, without phonons or spin–orbit coupling", "program": "dft", "known_error": "We have no test on such magnets, and in our tests on four magnetic dioxides of actinides HSE06 missed the measured gap by 0.3 eV on average."}, "notes": ["The least direct gap is taken within one spin.", "Spin–orbit coupling, which is left out, splits a partly filled f shell, and may change this gap markedly.", "Coordinates of k are in the reciprocal axes of the conventional cell.", "The remaining notes are on the crystal's structure and ground state.", "A partly filled 5f shell has several states in r²SCAN, and a calculation can end in one that is up to 0.1 eV per atom above the lowest, with another gap and another ranking of the magnetic orders. In our tests against measurement, r²SCAN bound uranium's fluorides and chlorides too strongly, by 0.06 to 0.24 eV per atom, and most at its highest valences.", "The ground state's moments on uranium are the spins alone, without the orbital moments that spin–orbit coupling brings. The real moments on uranium, and their order, may be quite different, or they may vanish.", "r²SCAN puts the filled 5f levels of uranium too high and the empty ones too low, so the real gap may be much wider than r²SCAN's, as it was by 1.5 to 2 eV in our tests of three dioxides.", "r²SCAN+rVV10 can choose the wrong magnetic order, or give one to a crystal that really has none."], "caution": "The crystal's structure or ground state is in some doubt; see the notes after the results.", "values": {"band_gap_eV": 3.51, "gap_type": "indirect, but nearly direct", "valence_top_at": "Γ", "conduction_bottom_at": "zone-boundary point k = (1, 0, −0.5)", "least_direct_gap_eV": 3.54, "least_direct_gap_at": "Γ", "band_gap_with_spin_orbit_eV": null}, "structure": {"cell": {"a": 14.686, "b": 4.063, "c": 5.745, "beta": 113.03}, "sites": [["U", "2a", 0, 0, 0], ["Sn", "4i", 0.3239, 0, 0.3533], ["F", "4i", 0.0983, 0, 0.4226], ["F", "4i", 0.1406, 0, 0.963], ["F", "4i", 0.2883, 0, 0.6773], ["F", "4i", 0.5028, 0, 0.7883]], "relaxed_in": "r²SCAN+rVV10", "starting_structure": "a calculated one from the Alexandria database"}, "ground_state": {"method": "r²SCAN+rVV10", "program": "dft", "energy_above_hull_meV_per_atom": 23, "band_gap_eV": 1.16, "band_gap_with_spin_orbit_eV": 1.04, "magnetic_order": "ferromagnetic", "kind_of_order_is_decided_in_this_method": false}, "notes_on_the_results": {"notes": ["Both edges belong to the majority spin.", "HSE06 with spin–orbit coupling isn't set up here for magnets. The change that the coupling makes in r²SCAN+rVV10 would leave a gap of 3.39 eV, but what it does to this partly filled shell there needn't hold in HSE06.", "The remaining notes are on the crystal's structure and ground state.", "Started from a learned potential's guess instead, DFT relaxes the crystal into another form, with space group P-1 and 14.71 Å³ per atom, which is 8 meV per atom lower, and which the energy above the hull doesn't count.", "The magnetic order is undecided, since the lowest states are too close to rank with confidence."]}, "run_times": {"this_property": ["HSE06 single point with band energies, 2 runs (11 atoms, 48 k-points, bands at 4 k-points, spin-polarised): 2.8 to 2.9 min each on 16 vCPUs (Intel Xeon).", "PBEsol+U single point, 2 runs (11 atoms, 16 k-points, spin-polarised): 10 to 16 s each on 4 vCPUs (Intel Xeon).", "PBEsol+U search for the lowest filling of the orbitals (11 atoms, 16 k-points, spin-polarised, light settings): 39 s on 4 vCPUs (Intel Xeon).", "Together these used 95 vCPU-minutes."]}}